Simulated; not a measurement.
{"formula": "Co2MnSi", "space_group": "Fm-3m", "property": "a calculation that gave no result", "of": {"calculation": "a search for hops in a learned potential", "settings": {"ion": "Co", "by": "vacancy"}}, "method": {"name": "a search for hops in a learned potential, for the crystal as relaxed in r²SCAN", "program": "UPET 0.3.1, and the DFT code"}, "notes": ["The remaining notes are on the crystal's structure and ground state.", "r²SCAN can give a metal moments that are too large, or that the real one lacks, and can choose the wrong order."], "structure": {"cell": {"a": 5.584}, "sites": [["Co", "8c", 0.25, 0.25, 0.25], ["Mn", "4a", 0, 0, 0], ["Si", "4b", 0.5, 0.5, 0.5]], "relaxed_in": "r²SCAN", "starting_structure": "a calculated one from the Materials Project"}, "ground_state": {"method": "r²SCAN", "program": "dft", "energy_above_hull_meV_per_atom": 0, "magnetic_order": "ferromagnetic"}, "notes_on_the_results": {"notes": ["No barrier is given for Co by vacancies, since the lowest path that was found between Co's own sites needs a hop of 2.79 Å, while Mn's lie 2.42 Å from them, so that a cycle of jumps through those, which isn't tried, may be lower. So DFT had no sound path to calculate. The search ran in the learned potential PET-OMat, in a supercell of 64 atoms that repeats every 9.7 Å, with the crystal's lattice held. The vacancy and its saddles were then relaxed again in a cell of 256 atoms (15.8 Å), whose energies are given. Energies are counted from the vacancy's lowest form. The lowest hop is one of 2.79 Å along ⟨100⟩, with its saddle at 3.62 eV. Of 2 candidate hops, 1 was followed to a saddle. As the potential relaxes them, without DFT, the hops that it followed to a saddle cross the crystal in all three directions at 3.62 eV, which fails a check and may be far off. That figure doesn't count as a value. Every barrier, place, length and energy here, but the perfect crystal's, comes from structures that the learned potential relaxed and DFT didn't. Within one search, any second potential only recalculates the energies, with no atom moved, and its figures aren't given here."]}, "run_times": {"this_calculation": ["The learned potential PET-OMat, relaxations and nudged elastic bands for a vacancy's hops (63 atoms, at least 1 path, minima and saddles relaxed again with 255 atoms): 2.6 min on 16 vCPUs (AMD EPYC)."]}}